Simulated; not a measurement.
{"formula": "Li2Sr6Cd", "space_group": "Fmmm", "property": "relaxed structure and formation energy", "method": {"name": "r²SCAN", "program": "dft", "known_error": "On alloys and other crystals with few anions or none in our tests, it missed measured formation enthalpies by 0.05 eV per atom and volumes by 1.5% on average. Its competing phases and elements may have used any of our builds. Put on one zero, their energies agreed within 0.13 meV per atom in nine of ten, but about one magnetic run in fifty ended in another state."}, "notes": ["A learned potential took the relaxation's first steps, and DFT finished it. No distortion of lower symmetry was looked for, except any that an order of spins or orbitals brings, so the crystal may be unstable against one.", "The hull is built from a list of measured and predicted phases of these elements, in the same method. Most of those were relaxed by a learned potential and then loosely by DFT, which in a few left the potential's cell as it was.", "The states at the Fermi level are averaged over about 0.1 eV.", "A label such as Sr1 counts that element's sites, in the structure's order.", "The formation energy is relative to bcc Li, fcc Sr (ferromagnetic in r²SCAN, unlike the real metal; the moments lower that metal by about 8 meV per Sr atom) and hcp Cd.", "Our list of phases has no other structure of this formula, so none was compared.", "r²SCAN can give a metal moments that are too large, or that the real one lacks, and can choose the wrong order."], "caution": "Some of these results are doubtful; see the notes after them.", "structure": {"cell": {"a": 5.963, "b": 14.529, "c": 17.839}, "sites": [["Li", "8i", 0, 0, 0.3297], ["Sr", "8h", 0, 0.3643, 0], ["Sr", "16m", 0, 0.1414, 0.1617], ["Cd", "4a", 0, 0, 0]], "relaxed_in": "r²SCAN", "before_relaxation": {"source": "a calculated one from the Alexandria database", "space_group": "Fmmm", "cell": {"a": 5.918, "b": 14.409, "c": 17.761}, "sites": [["Li", "8i", 0, 0, 0.3311], ["Sr", "8h", 0, 0.3618, 0], ["Sr", "16m", 0, 0.1428, 0.1632], ["Cd", "4a", 0, 0, 0]]}}, "values": {"formation_energy_eV_per_atom": -0.072, "energy_above_hull_meV_per_atom": 12, "cohesive_energy_eV_per_atom": 1.74, "band_gap_eV": 0.0, "states_at_fermi_level_per_eV_per_atom": 0.86, "unenhanced_sommerfeld_coefficient_mJ_per_K2_per_mol_of_atoms": 2.02, "density_g_per_cm3": 2.8, "volume_Å3_per_atom": 42.93, "magnetic_order": "antiferromagnetic", "kind_of_order_is_decided_in_this_method": true, "net_moment_μB_per_formula_unit": 0.0, "dimensions_of_bonding": 3, "is_polar": false, "nearest_neighbours_Å": {"Sr–Cd": 3.54, "Li–Sr": 3.62}, "neighbours": {"Li": "8 Sr (6 at 3.62 and 2 at 3.63 Å)", "Sr1": "2 Cd at 3.57 Å, 2 Li at 3.62 Å and 9 Sr at 3.94 to 4.46 Å", "Sr2": "1 Cd at 3.54 Å, 3 Li (2 at 3.62 and 1 at 3.63 Å) and 9 Sr at 4.11 to 4.46 Å", "Cd": "8 Sr (4 at 3.54 and 4 at 3.57 Å) [cube]"}, "lowest_mixture_of_other_formulas": [{"formula": "Li2Sr3", "space_group": "P4_2/mnm", "share_of_atoms": 0.556, "formation_energy_eV_per_atom": -0.005, "structure_is_from": "the Materials Project"}, {"formula": "Sr2Cd", "space_group": "I4/mmm", "share_of_atoms": 0.333, "formation_energy_eV_per_atom": -0.241, "structure_is_by_analogy": true}, {"formula": "Sr", "share_of_atoms": 0.111}], "energy_above_that_mixture_meV_per_atom": 12}, "notes_on_the_results": {"notes": ["The relaxed crystal is itself among the listed phases, one from Alexandria.", "In its magnetic order, a distortion strains the crystal by up to 0.6% and shifts atoms by up to 0.01 Å, which is averaged out in the structure that is given."]}, "run_times": {"relaxation_and_ground_state": ["The learned potential PET-MAD, first guess at the structure, which DFT may not use (9 atoms): 14 s on 4 vCPUs (AMD EPYC).", "r²SCAN single point, 5 runs (9 atoms): from 12 s (81 k-points, light settings) to 84 s (96 k-points, spin-polarised, light settings) on 4 vCPUs (Intel Xeon), summing to 4.0 min.", "r²SCAN single point, 6 runs (18 atoms, spin-polarised): from 17 s (48 k-points, light settings) to 4.5 min (140 k-points) on 16 vCPUs (Intel Xeon), summing to 10 min.", "r²SCAN relaxation, 6 runs (spin-polarised): from 83 s (9 atoms, 324 k-points, 3 steps) to 8.5 min (18 atoms, 140 k-points, 3 steps) on 16 vCPUs (Intel Xeon), summing to 25 min.", "r²SCAN relaxation, 2 runs (18 atoms, spin-polarised): 7.4 min (140 k-points, 3 steps) and 12 min (60 k-points, 7 steps) on 32 vCPUs.", "r²SCAN single point (18 atoms, 140 k-points, spin-polarised): 10 min on 32 vCPUs (Intel Xeon).", "r²SCAN single point with band energies (18 atoms, 140 k-points, bands at 184 k-points, spin-polarised): 3.3 min on 16 vCPUs (Intel Xeon).", "Together these used 26 vCPU-hours."]}}